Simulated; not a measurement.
{"formula": "InP", "space_group": "F-43m", "property": "the optical frequencies, with the atoms that move in each", "method": {"name": "lattice dynamics at Γ, starting from the crystal as relaxed in RPBE", "program": "our DFT code", "run_in": "RPBE", "as_run": ["Our DFT code calculated the vibrations at Γ by perturbation theory in RPBE, for the relaxed crystal."], "in_general": "The harmonic frequencies at the zone centre of the primitive cell are calculated in the ground state's own method and magnetic order, for a metal or an insulator. They leave out the longitudinal shift, anharmonicity and the rest of the zone, so they can't show that a crystal is stable. Against 15 or more crystals' measurements, r²SCAN's and HSE06's highest frequency was typically 2 or 3% off, more if soft. Our DFT code gives the force constants, or VASP the forces on displaced atoms, from which our own scripts take them. The scripts impose the crystal's symmetry and the acoustic sum rule, and find the modes."}, "notes": ["Our DFT code calculated the vibrations at Γ by perturbation theory in RPBE, for the relaxed crystal."], "values": {"lowest_optical_vibration_at_Γ_in_cm⁻¹": 276, "highest_vibration_at_Γ_without_the_longitudinal_shift_in_cm⁻¹": 276}, "structure": {"cell": {"a": 6.017}, "sites": [["In", "4a", 0, 0, 0], ["P", "4c", 0.25, 0.25, 0.25]], "relaxed_in": "RPBE", "starting_structure": "a measured one from the Crystallography Open Database"}, "notes_on_the_results": {"notes": ["Optical vibrations at Γ in cm⁻¹: 276 (×3). Its kinetic energy is 79% P and 21% In. In a polar crystal these are the transverse frequencies.", "Each element's frequency in cm⁻¹, if one of its atoms moved in every primitive cell, all in step, with the other atoms held, as a root mean square over sites and directions: In 127 and P 245. The root mean square of all the frequencies at Γ, with the three acoustic ones as zero, is 195 cm⁻¹."]}, "run_times": {"this_calculation": ["Our DFT code, RPBE DFPT Γ-point phonons with their ground state (2 atoms, 9×9×9 k-mesh): 8 s on 4 vCPUs (Intel Xeon)."]}}